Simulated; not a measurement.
{"formula": "V3MoMn2", "space_group": "P4/mmm", "property": "orbital make-up of the electronic states", "method": {"name": "r²SCAN, with Löwdin's projections of the states", "program": "our DFT code", "known_error": "In our tests on 61 crystals, our DFT code and VASP agreed within 0.05 eV on a centre and 1 point on a share nine times in ten, but another choice of orbitals often changes a share by 10 to 60% of itself, and typically moves a centre by 0.1 eV, or by 0.3 for an early metal's d and 0.7 for a metal's p."}, "notes": ["Our DFT code projects the states on free atoms' orbitals, made orthogonal by Löwdin's method, and our own script averages over energy, so counts and shares are approximate.", "A shell's centre is the mean energy of the middle 80% of its filled states, over all its element's atoms, and its marks are the means around their 10% and 90% points. Its count includes its share of the bonds, so a formally empty shell has one too.", "Energies are from the Fermi level, and states are counted down to −12 eV, or −17 for V 3d and Mo 4d. A shell may have gaps between its marks, so its centre is a mean and needn't be a level. Weight in a distant band can pull a mark far out, and the centre too.", "Densities of states are of both spins, and are converged to about 5%, except beside narrow peaks and in dips. Those at the Fermi level are averaged over about 0.1 eV, so beside a steep edge they take in its tail.", "The rest of the states lies in shells that aren't named, such as most elements' outer s, or in no orbital, as between the atoms. Most metals' empty p shells aren't projected on, so their neighbours' counts and shares take in part of that weight.", "The remaining notes are on the crystal's structure and ground state.", "r²SCAN can give a metal moments that are too large, or that the real one lacks, and can choose the wrong order.", "r²SCAN's large moments on V made several metals' volumes over 5% too large in our tests."], "structure": {"cell": {"a": 3.02, "c": 9.005}, "sites": [["V", "1a", 0, 0, 0], ["V", "2g", 0, 0, 0.3315], ["Mo", "1d", 0.5, 0.5, 0.5], ["Mn", "2h", 0.5, 0.5, 0.1616]], "relaxed_in": "r²SCAN", "starting_structure": "a calculated one from the Alexandria database"}, "values": {"filled_shells": {"V 3d": {"electrons_per_atom": 3.9, "centre_eV": -1.86, "lower_mark_eV": -3.6, "upper_mark_eV": -0.5}, "Mo 4d": {"electrons_per_atom": 5.4, "centre_eV": -2.39, "lower_mark_eV": -4.0, "upper_mark_eV": -0.8}, "Mn 3d": {"electrons_per_atom": 5.8, "centre_eV": -2.45, "lower_mark_eV": -3.7, "upper_mark_eV": -1.0}}, "states_at_the_fermi_level_per_eV_per_atom": 0.37, "mean_states_per_eV_per_atom_in_ranges_from_the_fermi_level": {"−1.5 to 0 eV": 1.12, "−0.3 to 0 eV": 0.51, "0 to 0.3 eV": 0.35, "0 to 1.5 eV": 0.85}, "shares_at_the_fermi_level_percent": {"V 3d": 41, "Mn 3d": 23, "Mo 4d": 10, "the rest": 25}, "states_at_the_fermi_level_per_eV_per_atom_of_its_element": {"V 3d": 0.3, "Mo 4d": 0.22, "Mn 3d": 0.25}}, "ground_state": {"method": "r²SCAN", "program": "our DFT code", "energy_above_hull_meV_per_atom": 26, "magnetic_order": "antiferromagnetic"}, "notes_on_the_results": {"notes": ["Within 1.5 eV of the Fermi level the density of states, per eV and atom and averaged over about 0.1 eV, is highest (1.52) at −1.45 eV. Within 1.5 eV of the Fermi level it is lowest (0.34) at +0.05 eV."]}, "run_times": {"this_property": ["Our DFT code, r²SCAN single point with density of states (12 atoms, 432 k-points, 1,936-point k-mesh for the density of states, spin-polarised): 76 s on 16 vCPUs (AMD EPYC)."]}}